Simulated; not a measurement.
{"formula": "Ti5MnPt6", "space_group": "Immm", "property": "relaxed structure and formation energy", "method": {"name": "r²SCAN", "program": "our DFT code", "known_error": "On magnetic metals in our tests, it missed measured formation enthalpies by 0.08 eV per atom and volumes by 2% on average. Its competing phases and elements may have used any of our builds. Put on one zero, their energies agreed within 0.13 meV per atom in nine of ten, but about one magnetic run in fifty ended in another state."}, "notes": ["A learned potential took the relaxation's first steps, and DFT finished it. No distortion of lower symmetry was looked for, except any that an order of spins or orbitals brings, so the crystal may be unstable against one.", "The values with spin–orbit coupling rest on a further run, with no atom moved and the spins started along c. All the others leave it out. In our tests on six compounds, our DFT code and VASP differed by 0.01 eV per atom on average in the coupling's effect on the formation energy.", "The hull is built from a list of measured and predicted phases of these elements, in the same method. Most of those were relaxed by a learned potential and then loosely by DFT, which in a few left the potential's cell as it was.", "In our tests the cohesive energies of 22 transition metals missed by 0.4 eV per atom on average, and a compound carries its elements' errors in proportion.", "The states at the Fermi level are averaged over about 0.1 eV.", "A label such as Ti1 counts that element's sites, in the structure's order.", "The formation energy is relative to ω-Ti (lower in r²SCAN than its usual form), antiferromagnetic δ-Mn (lower in r²SCAN than its usual form) and fcc Pt.", "Our list of phases has no other structure of this formula, so none was compared.", "r²SCAN can give a metal moments that are too large, or that the real one lacks, and can choose the wrong order."], "structure": {"cell": {"a": 3.978, "b": 7.692, "c": 11.948}, "sites": [["Ti", "2a", 0, 0, 0], ["Ti", "4i", 0, 0, 0.333], ["Ti", "4j", 0.5, 0, 0.1665], ["Mn", "2d", 0.5, 0, 0.5], ["Pt", "4h", 0, 0.2499, 0.5], ["Pt", "8l", 0, 0.2507, 0.1668]], "relaxed_in": "r²SCAN", "before_relaxation": {"source": "a calculated one from the Alexandria database", "space_group": "Immm", "cell": {"a": 3.971, "b": 7.761, "c": 11.938}, "sites": [["Ti", "2a", 0, 0, 0], ["Ti", "4i", 0, 0, 0.3395], ["Ti", "4j", 0.5, 0, 0.1685], ["Mn", "2d", 0.5, 0, 0.5], ["Pt", "4h", 0, 0.2528, 0.5], ["Pt", "8l", 0, 0.2503, 0.1665]]}}, "values": {"formation_energy_eV_per_atom": -0.945, "energy_above_hull_meV_per_atom": 19, "cohesive_energy_eV_per_atom": 6.01, "band_gap_eV": 0.0, "states_at_fermi_level_per_eV_per_atom": 0.53, "unenhanced_sommerfeld_coefficient_mJ_per_K2_per_mol_of_atoms": 1.26, "density_g_per_cm3": 13.31, "volume_Å3_per_atom": 15.23, "magnetic_order": "ferrimagnetic", "kind_of_order_is_decided_in_this_method": true, "net_moment_μB_per_formula_unit": 0.55, "formation_energy_with_spin_orbit_eV_per_atom": -0.935, "band_gap_with_spin_orbit_eV": 0.0, "states_at_fermi_level_with_spin_orbit_per_eV_per_atom": 0.55, "dimensions_of_bonding": 3, "is_polar": false, "nearest_neighbours_Å": {"Ti–Pt": 2.76, "Mn–Pt": 2.77}, "neighbours": {"Ti1": "8 Pt at 2.77 Å and 4 Ti at 2.81 Å [cuboctahedron]", "Ti2": "8 Pt (4 at 2.76 and 4 at 2.77 Å), 2 Ti at 2.81 Å and 2 Mn at 2.82 Å [cuboctahedron]", "Ti3": "8 Pt at 2.77 Å and 4 Ti at 2.81 Å [cuboctahedron]", "Mn": "8 Pt at 2.77 Å and 4 Ti at 2.82 Å [cuboctahedron]", "Pt1": "2 Mn at 2.77 Å, 6 Ti at 2.77 Å and 4 Pt at 2.82 Å [cuboctahedron]", "Pt2": "7 Ti (2 at 2.76 and 5 at 2.77 Å), 1 Mn at 2.77 Å and 4 Pt (2 at 2.81 and 2 at 2.82 Å) [cuboctahedron]"}, "shortest_distances_of_other_pairs_Å": {"Mn–Mn": 3.98}, "lowest_mixture_of_other_formulas": [{"formula": "TiPt", "space_group": "P2_1/m", "share_of_atoms": 0.833, "formation_energy_eV_per_atom": -1.005, "structure_is_by_analogy": true}, {"formula": "MnPt", "space_group": "P4/mmm", "share_of_atoms": 0.167, "formation_energy_eV_per_atom": -0.76, "structure_is_from": "the Materials Project"}], "energy_above_that_mixture_meV_per_atom": 19}, "run_times": {"relaxation_and_ground_state": ["The learned potential PET-OMat, first guess at the structure, which DFT may not use (12 atoms): 12 s on 4 vCPUs (AMD EPYC).", "Our DFT code, r²SCAN single point (12 atoms, 48 k-points, spin-polarised): 4.5 min on 4 vCPUs (Intel Xeon).", "Our DFT code, r²SCAN relaxation, 4 runs (spin-polarised): from 15 s (12 atoms, 288 k-points, 5 steps) to 63 s (24 atoms, 270 k-points, 4 steps) on 16 vCPUs, summing to 2.4 min.", "Our DFT code, r²SCAN single point, 9 runs (spin-polarised): from 13 s (12 atoms, 288 k-points, light settings) to 2.6 min (48 atoms, 96 k-points, light settings) on 16 vCPUs, summing to 8.2 min.", "Our DFT code, r²SCAN single point with band energies (12 atoms, 540 k-points, bands at 192 k-points, spin-polarised): 28 s on 16 vCPUs (AMD EPYC).", "Our DFT code, r²SCAN single point with density of states (12 atoms, 128 k-points, 1,024-point k-mesh for the density of states, spin-polarised): 27 s on 16 vCPUs (AMD EPYC).", "Our DFT code, r²SCAN+SOC single point with density of states (12 atoms, 128 k-points, 1,024-point k-mesh for the density of states): 49 s on 16 vCPUs (AMD EPYC).", "Together these used 3.6 vCPU-hours."]}}